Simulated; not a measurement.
{"formula": "SrMoN3", "space_group": "P1", "property": "relaxed structure and formation energy", "method": {"name": "r²SCAN", "program": "dft", "known_error": "On compounds other than oxides and halides in our tests, it missed measured formation enthalpies by 0.06 eV per atom and volumes by 1.6% on average. Its competing phases and elements may have used any of our builds. Put on one zero, their energies agreed within 0.13 meV per atom in nine of ten, but about one magnetic run in fifty ended in another state."}, "notes": ["A learned potential took the relaxation's first steps, and DFT finished it. No distortion of lower symmetry was looked for, except any that an order of spins or orbitals brings, so the crystal may be unstable against one.", "The hull is built from a list of measured and predicted phases of these elements, in the same method. Most of those were relaxed by a learned potential and then loosely by DFT, which in a few left the potential's cell as it was.", "In our tests the cohesive energies of 22 transition metals missed by 0.4 eV per atom on average, and a compound carries its elements' errors in proportion.", "A label such as Sr1 counts that element's sites, in the structure's order.", "The formation energy is relative to fcc Sr (ferromagnetic in r²SCAN, unlike the real metal; the moments lower that metal by about 8 meV per Sr atom), bcc Mo and N₂ molecules."], "caution": "Some of these results are doubtful; see the notes after them.", "values": {"formation_energy_eV_per_atom": -0.75, "energy_above_hull_meV_per_atom": 54, "cohesive_energy_eV_per_atom": 5.11, "band_gap_eV": 0.83, "gap_is_direct": false, "least_direct_gap_eV": 0.99, "density_g_per_cm3": 5.24, "volume_Å3_per_atom": 14.29, "magnetic_order": "none", "dimensions_of_bonding": 3, "is_polar": true, "nearest_neighbours_Å": {"N–N": 1.41, "Mo–N": 1.76, "Sr–N": 2.58}, "neighbours": {"Sr1": "8 N at 2.58 to 3.17 Å [1 more N at 3.59 Å]", "Sr2": "8 N at 2.58 to 2.87 Å [2 more N at 3.52 to 3.57 Å]", "Mo1": "5 N at 1.76 to 2.06 Å", "Mo2": "5 N (2 at 1.76 to 1.83 and 3 at 2.07 to 2.14 Å, the nearest two 109° apart) [MoN₅ square pyramid]", "N1 and N3": "2 Mo (1 at 1.83 to 1.85 and 1 at 2.07 Å) (140 to 148° apart) and 2 Sr at 2.61 to 2.65 Å", "N2": "1 Mo at 1.76 Å and 4 Sr at 2.66 to 2.81 Å", "N4": "1 Mo at 1.76 Å and 4 Sr at 2.58 to 3.17 Å", "N5": "1 N at 1.41 Å, 2 Mo at 2.06 and 2.14 Å and 2 Sr at 2.58 and 2.82 Å", "N6": "1 N at 1.41 Å, 2 Mo at 2.03 and 2.04 Å and 2 Sr at 2.68 and 3.02 Å"}, "shortest_distances_of_other_pairs_Å": {"Sr–Mo": 3.48, "Sr–Sr": 3.66, "Mo–Mo": 3.66}, "lowest_mixture_of_other_formulas": [{"formula": "Sr2Mo2N5", "space_group": "Pmm2", "share_of_atoms": 0.9, "formation_energy_eV_per_atom": -0.892, "structure_is_by_analogy": true}, {"formula": "N2", "space_group": "Pa-3", "share_of_atoms": 0.1, "formation_energy_eV_per_atom": -0.016, "structure_is_from": "the Materials Project"}], "energy_above_that_mixture_meV_per_atom": 54}, "structure": {"cell": {"a": 3.665, "b": 6.319, "c": 6.616, "alpha": 109.94, "beta": 96.42, "gamma": 90.7}, "sites": [["Sr", "1a", 0, 0, 0], ["Sr", "1a", 0.0637, 0.5366, 0.4672], ["Mo", "1a", 0.4763, 0.5125, 0.984], ["Mo", "1a", 0.5392, 0.037, 0.4802], ["N", "1a", 0.0642, 0.1056, 0.4229], ["N", "1a", 0.5127, 0.337, 0.1422], ["N", "1a", 0.5221, 0.8096, 0.1673], ["N", "1a", 0.5531, 0.8701, 0.6455], ["N", "1a", 0.6517, 0.3822, 0.6819], ["N", "1a", 0.9462, 0.4907, 0.8427]], "relaxed_in": "r²SCAN", "before_relaxation": {"source": "a calculated one from the Alexandria database", "space_group": "P1", "cell": {"a": 3.693, "b": 6.384, "c": 6.719, "alpha": 110.38, "beta": 96.88, "gamma": 90.53}, "sites": [["Sr", "1a", 0, 0, 0], ["Sr", "1a", 0.073, 0.5364, 0.4641], ["Mo", "1a", 0.4809, 0.5126, 0.98], ["Mo", "1a", 0.5492, 0.0362, 0.4753], ["N", "1a", 0.07, 0.1064, 0.4193], ["N", "1a", 0.5179, 0.3374, 0.1383], ["N", "1a", 0.5265, 0.8115, 0.1626], ["N", "1a", 0.5688, 0.8674, 0.6381], ["N", "1a", 0.6611, 0.3834, 0.6783], ["N", "1a", 0.9503, 0.4909, 0.8386]]}}, "notes_on_the_results": {"notes": ["Through its 8 N, each Sr shares faces with 4 Sr, edges with 4 Mo, and corners with 4 Sr and 4 Mo. Through its 5 N, each Mo shares edges with 4 Sr, and corners with 4 Sr and 4 Mo (Mo–N–Mo 122 to 148°).", "Learned potentials relaxed some other structures of this formula and put them higher, and DFT didn't calculate them, so one may still be lower. The nearest is in space group C2/m, and is estimated to lie about 20 meV per atom higher.", "The relaxed crystal is itself among the listed phases, one built by analogy with a form of SrWN₃.", "No moments survive from a start with parallel spins.", "The band gap is indirect, from a point near k = (0.32, 0.17, 0.17) to Γ. The least direct gap lies at Γ. Here k is in the reciprocal axes of the conventional cell.", "At its size, the gap in r²SCAN is typically 20 to 40% too narrow, by our tests, and can be under half the real one."]}, "run_times": {"relaxation_and_ground_state": ["The learned potential PET-MAD, first guess at the structure, which DFT may not use (10 atoms): 11 s on 4 vCPUs (AMD EPYC).", "r²SCAN single point (10 atoms, 60 k-points, spin-polarised): 17 s on 4 vCPUs (AMD EPYC).", "r²SCAN single point, 2 runs (10 atoms): 11 s (360 k-points) and 13 s (270 k-points) on 16 vCPUs (AMD EPYC).", "r²SCAN relaxation (10 atoms, 128 k-points, 8 steps): 13 s on 16 vCPUs (AMD EPYC).", "r²SCAN single point with band energies, 2 runs (10 atoms, 180 k-points): 11 s (bands at 82 k-points) and 16 s (bands at 470 k-points) on 16 vCPUs (AMD EPYC).", "r²SCAN single point with band energies (10 atoms, 180 k-points, bands at 30 k-points): 20 s on 4 vCPUs (AMD EPYC).", "Together these used 20 vCPU-minutes."]}}